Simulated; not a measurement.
{"formula": "CaGeO3", "space_group": "P-1", "property": "doping limits", "method": {"name": "r²SCAN supercells of the charged native defects, at one k-point, corrected for their size, and set against HSE06's band edges", "program": "VASP 6.6.1, with our DFT code for the band edges and the permittivity, and pydefect 0.10.1 for the correction", "known_error": "Where two crystals' limits differed by 0.75 eV or more, the one with the lower value had reached the higher measured carrier density in 26 of 26 p-type pairs, mostly against three oxides, and 36 of 47 n-type ones, and in wide gaps the limits can be too hopeful by 0.7 eV or more."}, "notes": ["The limits are from vacancies of Ca, Ge and O; the vacancy of a whole Ge₃O₉ ion; interstitial Ca, Ge and O; the antisites O on Ca, O on Ge, Ca on O, Ge on O, Ge on Ca and Ca on Ge. Of the sites of O, only three were calculated. Net charges are in brackets, with any spin. With its electrons paired, each is taken at its usual charges, or, if it has none, at growing charges of both signs, up to one that is too great for it, and beyond 4 only as far as its ions' full charges lead. Unpaired electrons are tried where one of those states has a level for them. A listed state needn't be the defect's stable one anywhere in the gap, and at a high charge may include carriers that the host traps beside it. No molecular ion was calculated as an interstitial. The supercell has 90 atoms, and its images lie 10.7 Å apart. There, at one mean-value k-point, away from Γ, VASP relaxed 138 defect structures with PBEsol, and then, with r²SCAN, each defect's best at each charge that it held. A relaxation stops, often at its first step in the second functional, once it is predicted to gain under 4 meV more in the first or 8 meV in the second, and that gain is counted. One that runs out of steps may have up to 50 meV left. The size correction (after Kumagai and Oba) uses a static permittivity of 8.3 to 14.5 by axis.", "A limit is the Fermi level at which the first of these native defects costs nothing, and says nothing of whether a dopant dissolves or is shallow.", "The remaining notes are on the crystal's structure and ground state.", "A crystal with this formula and space group has been made, but this one began from another, predicted structure, and needn't have the same arrangement of atoms.", "The gap in r²SCAN is typically 20 to 30% too narrow, by our tests."], "caution": "Some of these results are doubtful; see the notes after them.", "values": {"host_band_gap_eV": 5.22, "p_type_limit_above_valence_band_eV": 1.62, "n_type_limit_below_conduction_band_eV": 0.61, "growth_for_these_limits": "the best for each doping"}, "structure": {"cell": {"a": 6.835, "b": 6.846, "c": 9.399, "alpha": 84.84, "beta": 70.65, "gamma": 77.32}, "sites": [["Ca", "2i", 0.0652, 0.4325, 0.1678], ["Ca", "2i", 0.2436, 0.2746, 0.4924], ["Ca", "2i", 0.2821, 0.8932, 0.8681], ["Ge", "2i", 0.1505, 0.9091, 0.2162], ["Ge", "2i", 0.2781, 0.7748, 0.4965], ["Ge", "2i", 0.4786, 0.4427, 0.8093], ["O", "2i", 0.0288, 0.2451, 0.7408], ["O", "2i", 0.0905, 0.1015, 0.0964], ["O", "2i", 0.0947, 0.6247, 0.5651], ["O", "2i", 0.1984, 0.9793, 0.3776], ["O", "2i", 0.2246, 0.5455, 0.9171], ["O", "2i", 0.3617, 0.8837, 0.6165], ["O", "2i", 0.3737, 0.3717, 0.2286], ["O", "2i", 0.4096, 0.7788, 0.104], ["O", "2i", 0.4803, 0.358, 0.634]], "relaxed_in": "r²SCAN", "starting_structure": "a calculated one from the Alexandria database"}, "ground_state": {"method": "r²SCAN", "program": "our DFT code", "energy_above_hull_meV_per_atom": 21, "magnetic_order": "none"}, "notes_on_the_results": {"notes": ["Aligned by the mean electrostatic potential, HSE06's valence-band top lies 0.78 eV below r²SCAN's, and its conduction-band bottom 0.32 eV above r²SCAN's, whose gap is 4.13 eV with the supercell's settings. The chemical potentials are bounded by the crystal's competing phases, calculated in our DFT code with r²SCAN at 0 K, and by O₂ at 1000 K and 1 bar, with free energies from CODATA and the NIST-JANAF tables. Any lower form of its own formula is ignored. These energies put the crystal 12 meV per atom above its competing phases of other formulas, which is within the functional's error, so it is taken as level with them, which narrows the chemical potentials' range or fixes them.", "p-type limit: 1.62 eV, counted from the valence-band top into the gap. With the Fermi level there, Ge on Ca (2+) costs nothing. This is with chemical potentials, counted from the elements at 0 K, of −5.89 eV for Ca, −3.45 eV for Ge and −1.10 eV for O, in equilibrium with O₂ gas at 1000 K and 1 bar, solid CaGe₂O₅ from the Materials Project and solid Ca₂GeO₄ from the Materials Project.", "In that growth, with the Fermi level at the valence-band top, the formation energies, in the order in which the donors would pin it, are −3.24 eV for Ge on Ca (2+), −6.56 eV for the Ge₃O₉ vacancy (6+), −2.09 eV for the O vacancy (2+), −1.88 eV for interstitial Ca (2+), −3.56 eV for interstitial Ge (4+), −3.22 eV for Ca on O (4+), −1.38 eV for interstitial Ge (3+, spin 1/2), −1.60 eV for Ge on O (4+), −0.36 eV for interstitial Ge (2+), −0.32 eV for Ca on O (3+, spin 1/2), 0.21 eV for Ge on O (3+, spin 1/2), 0.80 eV for Ca on O (2+), 0.57 eV for Ge on Ca (+, spin 1/2), 1.02 eV for the O vacancy (+, spin 1/2), 2.18 eV for Ge on O (2+), 5.42 eV for O on Ca (+, spin 1/2) and 5.89 eV for Ge on O (+, spin 1/2). For a lower form of interstitial Ge (4+) and Ge on O (6+) there is only a rough estimate from PBEsol, by which each would pin the Fermi level later. Ge on Ca (2+) has 6 O at 1.91 to 2.02 Å, where Ca had 6 O at 2.31 to 2.42 Å.", "n-type limit: 0.61 eV, counted from the conduction-band bottom into the gap. With the Fermi level there, the Ca vacancy (2−) costs nothing. This is with chemical potentials, counted from the elements at 0 K, of −4.17 eV for Ca, 0.00 eV for Ge and −2.82 eV for O, in equilibrium with elemental Ge, solid CaGe₂O₅ from the Materials Project and solid Ca₂GeO₄ from the Materials Project.", "In that growth, with the Fermi level at the conduction-band bottom, the formation energies, in the order in which the acceptors would pin it, are −1.22 eV for the Ca vacancy (2−), −0.86 eV for interstitial O (2−), −0.62 eV for the Ge vacancy (4−), −0.32 eV for O on Ca (4−), 1.44 eV for O on Ge (6−), 1.03 eV for the Ge vacancy (3−, spin 1/2), 0.75 eV for Ca on Ge (2−), 2.18 eV for O on Ge (5−, spin 1/2), 2.40 eV for O on Ge (4−), 2.01 eV for O on Ca (3−, spin 1/2), 2.04 eV for Ge on O (2−), 3.74 eV for O on Ge (3−, spin 1/2), 2.65 eV for O on Ca (2−), 3.66 eV for Ca on O (2−), 2.06 eV for interstitial O (−, spin 1/2), 2.21 eV for the Ca vacancy (−, spin 1/2), 5.03 eV for O on Ge (2−), 2.81 eV for Ge on O (−, spin 1/2), 4.74 eV for Ca on O (−, spin 1/2), 5.37 eV for O on Ca (−, spin 1/2) and 7.21 eV for O on Ge (−, spin 1/2). For a lower form of O on Ge (4−), a lower form of O on Ge (6−), Ca on O (4−), Ca on Ge (−), a lower form of Ge on O (2−) and Ge on O (4−) there is only a rough estimate from PBEsol, by which each would pin the Fermi level later. Around the Ca vacancy (2−), its 6 nearest O (at first 2.25 to 2.64 Å away) move about 0.2 Å outwards.", "HSE06 often falls short in a gap this wide. DD-RSH-CAM, a hybrid whose exact exchange follows the crystal's screening in r²SCAN, puts the band edges 7.3 eV apart, by our DFT code and without spin–orbit coupling. In oxides that is often 0.5 eV or more too wide. With its edges in place of HSE06's, the same defects would give a p-type limit of 3.07 eV and an n-type limit of 1.21 eV. In our tests on four oxides and nitrides, published n-type limits lay within about 0.2 eV of DD-RSH-CAM's, and three p-type ones between the two hybrids'.", "O on Ca (2+), O on Ge (2+) and O on Ge (+) are left out, since each doesn't hold that charge here, and takes electrons from the valence band or from distant atoms. Whether a defect holds a charge was tested only in PBEsol or r²SCAN, so a state that is left out might be held with the Fermi level between r²SCAN's band edge and HSE06's. One of the runs for each of O on Ge (2+) and O on Ca (2−) gave no usable energy, so a cheaper form may have been missed. A hole or an electron in a wide orbital that is made of a band's own states is taken to move with that band's edge from r²SCAN to HSE06. The formation energies above include that change, which is 0.78 eV for O on Ca (+, spin 1/2).", "The remaining notes are on the crystal's structure and ground state.", "The crystal lies 21 meV per atom above another structure of this formula, one from the Materials Project in space group I4_1/a."]}, "run_times": {"this_property": ["Our DFT code, r²SCAN single point (30 atoms, 24 k-points): 34 s on 4 vCPUs (Intel Xeon).", "Our DFT code, HSE06 single point with band energies (30 atoms, 18 k-points, bands at 3 k-points): 4.2 min on 16 vCPUs (Intel Xeon).", "Our DFT code, r²SCAN single point with band energies (30 atoms, 60 k-points, bands at 4 k-points): 9 s on 16 vCPUs (AMD EPYC).", "Our DFT code, r²SCAN DFPT Γ-point phonons, permittivity and Born charges with their ground state (30 atoms, 24 k-points, further k-points of its own for the field's response): 79 s on 16 vCPUs (AMD EPYC).", "pydefect, finite-size charge corrections, 173 runs: 2 to 5 s each on 4 vCPUs, summing to 7.0 min.", "Our DFT code, r²SCAN DFPT permittivity and Born charges with their ground state (30 atoms, 24 k-points, further k-points of its own for the field's response): 69 s on 16 vCPUs (Intel Xeon).", "Our DFT code, RPA@r²SCAN dielectric matrix at one q-point with its ground state (30 atoms, 2 k-points, 1,689 empty bands, 150 eV screening cutoff): 90 s on 16 vCPUs (Intel Xeon).", "Our DFT code, DD-RSH-CAM single point (30 atoms, 18 k-points): 3.4 min on 16 vCPUs (Intel Xeon).", "Our DFT code, DD-RSH-CAM's screened stand-in single point with band energies (30 atoms, 18 k-points, bands at 3 k-points): 5.6 min on 16 vCPUs (AMD EPYC).", "Its runs, timed or not, include those on the perfect crystal, and any on an element, but not those behind its hull of competing phases."]}}